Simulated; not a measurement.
{"formula": "Pu2OBr3", "space_group": "C2/m", "property": "magnetic ordering temperature, exchange couplings and magnons", "method": {"name": "r²SCAN+rVV10 fit to collinear orders' energies, with a classical Monte Carlo", "program": "The DFT code and UppASD 6.0.2", "known_error": "Our tests had too few crystals with such spins to give its error."}, "notes": ["The couplings are from the energies of collinear orders, with the relaxed crystal held. 23 runs were made, in cells of up to 24 atoms. The k-meshes have 30 to 60 points.", "The Curie–Weiss temperature is much rougher than an ordering temperature, and can have the wrong sign where couplings compete.", "With the same couplings, quantum spins S would have mean-field and Curie–Weiss temperatures (S + 1)/S times as large as these classical ones.", "An element's sites are numbered as they come in the structure.", "The remaining notes are on the crystal's structure and ground state.", "A partly filled 5f shell has several states in r²SCAN, and a calculation can end in one that is up to 0.1 eV per atom above the lowest, with another gap and another ranking of the magnetic orders.", "r²SCAN puts the filled 5f levels of plutonium too high and the empty ones too low, so the real gap may be much wider than r²SCAN's, as it was by 1.5 to 2 eV in our tests of three dioxides.", "r²SCAN+rVV10 can choose the wrong magnetic order, or give one to a crystal that really has none."], "caution": "The crystal's structure or ground state is in some doubt; see the notes after the results.", "values": {"neel_temperature_K": null}, "structure": {"cell": {"a": 16.485, "b": 3.998, "c": 10.832, "beta": 118.77}, "sites": [["Pu", "4i", 0.0858, 0, 0.444], ["Pu", "4i", 0.3687, 0, 0.2144], ["O", "4i", 0.0744, 0, 0.6506], ["Br", "4i", 0.1598, 0, 0.0113], ["Br", "4i", 0.2674, 0, 0.3796], ["Br", "4i", 0.4494, 0, 0.7813]], "relaxed_in": "r²SCAN+rVV10", "starting_structure": "a calculated one from the Alexandria database"}, "ground_state": {"method": "r²SCAN+rVV10", "program": "dft", "energy_above_hull_meV_per_atom": 11, "magnetic_order": "antiferromagnetic"}, "notes_on_the_results": {"notes": ["Because of the f moments of Pu, none of the figures below is given as a value.", "They are fitted to E = −Σ J e·e over pairs of unit vectors, so a positive J favours parallel spins. There are 14 couplings, out to 7.5 Å, which take in those of longer bonds. Of the couplings, 9 are too small to tell from none, and taken as none. The fit has no separate term for 3 bonds within that reach, the shortest at 6.81 Å, so their couplings are either missing or taken in by others. The fit misses the energies by 3.2 meV per spin, where those energies span 82 meV per spin. So large a misfit could hide weak couplings that matter, so the results are rough. The spins are Pu1 5.5 and Pu2 5.5 μB, by the orders' net moments. Spin–orbit coupling is left out, and the functional describes the f moments of Pu badly, so what follows may be far from the truth.", "The chief couplings in meV, each with the first atom's number of such neighbours and how their spins lie: Pu1–Pu1 −20.3 (1 at 3.57 Å, opposed), −9.1 (2 at 4.00 Å, parallel), −22.1 (2 at 5.36 Å, opposed); Pu1–Pu2 +28.5 (2 at 3.80 Å, parallel); Pu2–Pu2 +12.3 (2 at 6.87 Å, opposed).", "All of one atom's couplings add up to: Pu1 +103, Pu2 +32.4 meV. In such a sum each counts as positive where it favours this order. In the model, parallel spins lie 20 meV per spin above this order, with the structure held.", "Cooled in UppASD, the model ends in a spiral or canted state, 0.41 meV per spin below this order. That gain is 1.2% of the cooled state's energy. In that state the Pu1–Pu2 pairs at 3.80 Å that are parallel in this order have a mean cosine of +0.92, and the Pu2–Pu2 pairs at 6.87 Å that are opposed in this order have a mean cosine of −0.38. The gain is under twice what the fit misses its own energies by, so it doesn't show which state is really lower.", "In a classical Monte Carlo (UppASD) it is disordered even at a twenty-fifth of the 301 K of mean field, so no ordering temperature or magnons are given. Its couplings of over a twentieth of the strongest join the spins only into chains. The Curie–Weiss temperature is +107 K for these classical spins.", "The remaining notes are on the crystal's structure and ground state.", "The crystal's strongest bonds, judged by their lengths, formed layers before its relaxation, and now form a three-dimensional network.", "The ground state's moments on plutonium are the spins alone, without the orbital moments that spin–orbit coupling brings. The real moments on plutonium, and their order, may be quite different, or they may vanish."]}, "run_times": {"this_property": ["r²SCAN+rVV10 single point, 23 runs (spin-polarised): from 59 s (12 atoms, 60 k-points) to 22 min (24 atoms, 36 k-points) on 16 vCPUs, summing to 2.3 h.", "UppASD, classical Heisenberg Monte Carlo temperature scan with the model's ground state (4 spins and 11 couplings per cell, supercells of some thousands of spins): 15 s on 16 vCPUs (AMD EPYC).", "Together these used 37 vCPU-hours."]}}